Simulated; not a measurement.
{"formula": "Rb3Ce3HfS8", "space_group": "R-3m", "property": "effective masses", "method": {"name": "r²SCAN+rVV10 without spin–orbit coupling or phonons, as the bare bands' conductivity masses, averaged over each edge's carriers at 300 K", "program": "The DFT code and BoltzTraP2 26.3.1", "known_error": "We have no test on magnets or on bands as narrow as its holes', whose masses depend strongly on the functional, and whose real carriers often hop as small polarons."}, "notes": ["A carrier's mass is the harmonic mean over directions.", "The distance to the next band is the least at one k-point, among the states within 0.1 eV of the edge.", "The masses are averaged over magnetic domains.", "A density-of-states mass is that of one band with both spins which would hold as many carriers.", "The moments are held in their order, which a real crystal may have lost at 300 K. Another order, even of nearly the same energy, can halve or double a heavy mass.", "Values are capped at 50 mₑ. A heavier mass is only rough, and the interpolation's noise can make it far too light.", "The remaining notes are on the crystal's structure and ground state.", "r²SCAN leaves the 4f electron of trivalent Ce at the Fermi level, which can make an insulator a metal. A partly filled 4f shell has several states in r²SCAN, and a calculation can end in one that is up to 0.1 eV per atom above the lowest.", "Beside the open 4f shell of trivalent Ce, Eu or Yb, the gap in r²SCAN+rVV10 usually opens at the 4f levels, and was 4 to 8 times too narrow in our tests on five oxides.", "r²SCAN+rVV10 can choose the wrong magnetic order, or give one to a crystal that really has none."], "caution": "Some of these results are doubtful; see the notes after them.", "values": {"electron_mass_mₑ": 0.82, "electron_masses_by_direction_mₑ": {"in the ab plane": 0.65, "along c": 1.7}, "electron_density_of_states_mass_mₑ": 0.59, "effective_density_of_conduction_states_at_300_K_per_cm3": 1.1e+19, "conduction_bottom_at": "Γ", "distance_to_the_next_conduction_band_of_its_spin_eV": 0.3, "distance_to_the_conduction_bottom_of_the_other_spin_eV": 0.04, "hole_mass_mₑ": "over 50", "hole_masses_by_direction_mₑ": {"in the ab plane": 48, "along c": "over 50"}, "hole_density_of_states_mass_mₑ": 17, "effective_density_of_valence_states_at_300_K_per_cm3": 1.8e+21, "valence_top_at": "Γ", "distance_to_the_next_valence_band_of_its_spin_eV": 0.0, "distance_to_the_valence_top_of_the_other_spin_eV": 0.03}, "structure": {"cell": {"a": 8.218, "c": 23.163}, "sites": [["Rb", "9d", 0.5, 0, 0.5], ["Ce", "9e", 0.5, 0, 0], ["Hf", "3a", 0, 0, 0], ["S", "6c", 0, 0, 0.2667], ["S", "18h", 0.1515, 0.8485, 0.0619]], "relaxed_in": "r²SCAN+rVV10", "starting_structure": "a calculated one from the Alexandria database"}, "ground_state": {"method": "r²SCAN+rVV10", "program": "dft", "energy_above_hull_meV_per_atom": 23, "magnetic_order": "ferrimagnetic", "kind_of_order_is_decided_in_this_method": false}, "notes_on_the_results": {"notes": ["Holes, whose edge lies at Γ: 48.1 mₑ in the ab plane and 2200 along c, with a harmonic mean of 71. Their density-of-states mass, that of one band with both spins which would hold as many carriers as all their valleys do, is 17.0 mₑ. At the edge's own wavevector, the next band of its spin lies 0.07 eV lower. Among the states within 0.1 eV of the edge, that vertical distance falls to zero. The other spin's edge lies about 0.03 eV lower.", "HSE06 puts a band edge in another valley, so the masses may differ from these.", "The gap of these bands, 0.54 eV, is well under HSE06's, 2.56, so their edges may be other states than the real ones, or have other shapes.", "The conduction band may be cerium's 4f, which r²SCAN misplaces.", "The remaining notes are on the crystal's structure and ground state.", "The magnetic order is undecided, since the states that were compared may fill their orbitals differently."]}, "run_times": {"this_property": ["r²SCAN+rVV10 single point with band energies, 6 runs (15 atoms, 108 k-points, spin-polarised): from 2.0 min (bands at 1 k-point) to 5.4 min (bands at 116 k-points) on 16 vCPUs, summing to 24 min.", "BoltzTraP2, band interpolation and Boltzmann transport (15 atoms, 10 bands, 227 irreducible k-points): 4 s on 4 vCPUs (AMD EPYC).", "Together these used 6.3 vCPU-hours."]}}